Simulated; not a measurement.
{"formula": "Y2MnPd3Si4", "space_group": "P-4m2", "property": "orbital make-up of the electronic states", "method": {"name": "r²SCAN, with Löwdin's projections of the states", "program": "our DFT code", "known_error": "In our tests on 61 crystals, our DFT code and VASP agreed within 0.05 eV on a centre and 1 point on a share nine times in ten, but another choice of orbitals often changes a share by 10 to 60% of itself, and typically moves a centre by 0.1 eV, or by 0.3 for an early metal's d and 0.7 for a metal's p."}, "notes": ["Our DFT code projects the states on free atoms' orbitals, made orthogonal by Löwdin's method, and our own script averages over energy, so counts and shares are approximate.", "A shell's centre is the mean energy of the middle 80% of its filled states, over all its element's atoms, and its marks are the means around their 10% and 90% points. Its count includes its share of the bonds, so a formally empty shell has one too.", "Energies are from the Fermi level, and states are counted down to −12 eV, or −17 for Y 4d and Si 3p. A shell may have gaps between its marks, so its centre is a mean and needn't be a level. Weight in a distant band can pull a mark far out, and the centre too.", "Densities of states are of both spins, and are converged to about 5%, except beside narrow peaks and in dips. Those at the Fermi level are averaged over about 0.1 eV, so beside a steep edge they take in its tail.", "The rest of the states lies in shells that aren't named, such as most elements' outer s, or in no orbital, as between the atoms. Most metals' empty p shells aren't projected on, so their neighbours' counts and shares take in part of that weight.", "The d shell of Y is wide enough to take in part of the neighbours' states, so its weight in the filled states and at the Fermi level can be too high.", "The remaining notes are on the crystal's structure and ground state.", "r²SCAN can give a metal moments that are too large, or that the real one lacks, and can choose the wrong order."], "values": {"filled_shells": {"Y 4d": {"electrons_per_atom": 2.1, "centre_eV": -2.7, "lower_mark_eV": -7.8, "upper_mark_eV": -0.4}, "Mn 3d": {"electrons_per_atom": 5.6, "centre_eV": -3.09, "lower_mark_eV": -4.8, "upper_mark_eV": -1.1}, "Pd 4d": {"electrons_per_atom": 9.3, "centre_eV": -4.01, "lower_mark_eV": -5.8, "upper_mark_eV": -2.0}, "Si 3p": {"electrons_per_atom": 3.0, "centre_eV": -3.62, "lower_mark_eV": -6.6, "upper_mark_eV": -0.8}}, "states_at_the_fermi_level_per_eV_per_atom": 0.4, "mean_states_per_eV_per_atom_in_ranges_from_the_fermi_level": {"−1.5 to 0 eV": 0.48, "−0.3 to 0 eV": 0.45, "0 to 0.3 eV": 0.4, "0 to 1.5 eV": 0.41}, "shares_at_the_fermi_level_percent": {"Si 3p": 27, "Y 4d": 26, "Pd 4d": 22, "Mn 3d": 14, "the rest": 11}, "states_at_the_fermi_level_per_eV_per_atom_of_its_element": {"Y 4d": 0.52, "Mn 3d": 0.57, "Pd 4d": 0.29, "Si 3p": 0.28}}, "structure": {"cell": {"a": 4.063, "c": 10.276}, "sites": [["Y", "2g", 0, 0.5, 0.2524], ["Mn", "1a", 0, 0, 0], ["Pd", "1b", 0.5, 0.5, 0], ["Pd", "1c", 0.5, 0.5, 0.5], ["Pd", "1d", 0, 0, 0.5], ["Si", "2g", 0, 0.5, 0.632], ["Si", "2g", 0, 0.5, 0.8597]], "relaxed_in": "r²SCAN", "starting_structure": "a calculated one, made by putting other elements into a structure from the Materials Project or the Crystallography Open Database and relaxing it with the learned potential PET-OMat"}, "ground_state": {"method": "r²SCAN", "program": "our DFT code", "energy_above_hull_meV_per_atom": 0, "magnetic_order": "antiferromagnetic"}, "notes_on_the_results": {"notes": ["Within 1.5 eV of the Fermi level the density of states, per eV and atom and averaged over about 0.1 eV, is highest (0.64) at −0.35 eV. Within 1.5 eV of the Fermi level it is lowest (0.31) at the upper end of that range."]}, "run_times": {"this_property": ["Our DFT code, r²SCAN single point with density of states (40 atoms, 225 k-points, 1,296-point k-mesh for the density of states, spin-polarised): 32 min on 16 vCPUs (AMD EPYC)."]}}